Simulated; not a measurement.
{"formula": "TlCeHgTe3", "space_group": "Cmcm", "property": "electric field gradients and quadrupole couplings", "method": {"name": "r²SCAN+rVV10", "program": "dft", "known_error": "These runs use the DFT code's usual PAW data, as the ground state did."}, "notes": ["The gradients are for atoms at rest. Vzz is the tensor's principal value of largest size. A coupling is the size of eQVzz/h, for the isotope's tabulated quadrupole moment Q (Stone, IAEA, INDC(NDS)-0833, 2021). A site's number counts its element's sites in the structure's order.", "Spin–orbit coupling is left out, which can move the gradients at and beside Tl, Ce, Hg and Te. In our tests it moved some heavy elements' by next to nothing, and Bi's in Bi₂Se₃ by over half.", "We haven't compared a gradient at Tl and Hg with measurement, so the known error doesn't cover it.", "The gradients are those of the magnetic state, whose order, uneven filling of the orbitals or slight distortion can give a site a gradient or an asymmetry that the structure's symmetry forbids. Where it makes a site's atoms differ, the largest is given. An NQR line leaves out the hyperfine field of that order, which would split it.", "The remaining notes are on the crystal's structure and ground state.", "r²SCAN leaves the 4f electron of trivalent Ce at the Fermi level, which can make an insulator a metal. A partly filled 4f shell has several states in r²SCAN, and a calculation can end in one that is up to 0.1 eV per atom above the lowest.", "r²SCAN+rVV10 can choose the wrong magnetic order, or give one to a crystal that really has none."], "caution": "The crystal's structure or ground state is in some doubt; see the notes after the results.", "structure": {"cell": {"a": 4.533, "b": 15.134, "c": 11.839}, "sites": [["Tl", "4c", 0, 0.2408, 0.25], ["Ce", "4a", 0, 0, 0], ["Hg", "4c", 0, 0.5351, 0.25], ["Te", "4c", 0, 0.9154, 0.25], ["Te", "8f", 0, 0.357, 0.5567]], "relaxed_in": "r²SCAN+rVV10", "starting_structure": "a calculated one from the Open Quantum Materials Database"}, "values": {"sites": {"Tl": {"Vzz_1e21_V_per_m2": -4.65, "asymmetry": 0.33}, "Ce": {"Vzz_1e21_V_per_m2": null}, "Hg": {"Vzz_1e21_V_per_m2": -11.5, "asymmetry": 0.48, "Vzz_axis": "along c", "isotope": "201Hg", "quadrupole_coupling_size_MHz": 108, "highest_NQR_line_MHz": 56.0}, "Te1": {"Vzz_1e21_V_per_m2": -29.8, "asymmetry": 0.5}, "Te2": {"Vzz_1e21_V_per_m2": 35.8, "asymmetry": 0.03}}}, "ground_state": {"method": "r²SCAN+rVV10", "program": "dft", "energy_above_hull_meV_per_atom": 0, "magnetic_order": "antiferromagnetic", "kind_of_order_is_decided_in_this_method": false}, "notes_on_the_results": {"notes": ["In 10²¹ V/m², Vzz comes out as +4.5 (asymmetry 0.26) at Ce. That isn't given as a value, since the f shell may be partly filled, and this calculation can't be relied on for which of its orbitals are filled.", "The remaining notes are on the crystal's structure and ground state.", "Beside the open 4f shell of trivalent Ce, the gap in r²SCAN+rVV10 usually opens at the 4f levels, and one of this size was typically a third of HSE06's in our tests."]}, "run_times": {"this_property": ["r²SCAN+rVV10 single point with electric field gradients (24 atoms, 48 k-points, spin-polarised): 2.7 min on 16 vCPUs (Intel Xeon)."]}}